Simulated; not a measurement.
{"film": "amorphous In–Ga oxide (In:Ga = 1:5)", "defect": "one H in an oxygen vacancy", "method": "Plane-wave PAW DFT in our DFT code, at the one k-point (¼, ¼, ¼) and at the film's own fixed lattice. r²SCAN found the structures, with the middle of a smooth cutoff at 330 eV in the searches and then at 540 eV. HSE06, DD-PBE0 and HISS are single points at those structures, at 510 eV. DD-PBE0 has 1/ε∞ = 0.298 of exact exchange, by the film's calculated ε∞, and HISS is a double range-separated hybrid. An even number of electrons was relaxed without spin, and then tested for a lower magnetic state in r²SCAN, but in the hybrids only at saddles with a narrow gap. \"HSE06, relaxed\" is no single point, but has each structure converged again in HSE06. At each charge DFT relaxed starting structures about the site, and for a full shell that stayed there a learned potential proposed more. The lowest form at the site was taken, which needn't be the lowest in the cell. Where hops were searched, it then settled, step by step, into any lower minimum that it reaches with its electrons kept, either over less than 0.2 eV or, if that minimum is no hop away, by a way no higher than its lowest hop. Values are for the settled form unless they say otherwise. Only forms with the H on metal were searched, and a hydroxyl beside trapped electrons may lie lower. Further electrons count as the defect's if a metal within 4.2 Å of the H has a good share of them, so their trap may be a new bond beside it. Some starts at −1 moved metals or an O by 1 to 3 Å to make room for one, and how fast such a form arises is unknown. The learned potential followed up only the first round of those starts, and only where that gave a new or lower form. A formation energy has the Fermi level at the conduction edge, counts O from ½O₂ and H from ½H₂ at rest, and has Kumagai and Oba's correction for a charge's images. A level (q/q′) is the Fermi level at which those charges tie. Levels are counted from the same method's conduction edge in the perfect cell, with its atoms at rest, so a negative one is in the gap and a positive one in the band. A hop moves an O or H by over 1.5 Å to another site, or changes what an H is bonded to. It keeps any trapped electrons at every minimum and saddle on its way, and in r²SCAN has a barrier back of at least 0.15 eV. Its barrier is r²SCAN's highest saddle over the start, with no zero-point energy or correction for images. Where it has several, those within 0.1 eV of that one were tested too, and some lower ones, as where its prefactor is large. Its rate adds the waiting time over any of them that lengthens the wait by a quarter or more in some method. An untested one may still be the slowest. A rate is along that one way, and counts no time in any minimum but the start. A hop's end may fall further. A single hop may be undone, so these aren't the activation energies of diffusion. Rates are from harmonic transition-state theory with quantum modes and no thermal expansion, times Skodje and Truhlar's tunnelling factor for a parabolic barrier. A prefactor is one saddle's rate divided by exp(−barrier/kT), so it includes the zero-point energy, which the barrier leaves out. Every method's rate has r²SCAN's prefactor, in which any other mode within 15 cm⁻¹ of zero counts as 15. A site that has no such form, as one that traps nothing, has no value. A hop is a site's lowest of its sort in r²SCAN, even where the defect would sooner ionise. A site has no value where none of that sort was converged, and may have none where its search suggests a lower one, so those that have one needn't be typical. Nor has it one in a method in which the hop is shallow, with a filled level at its start or a counted saddle over the conduction edge or within 0.3 eV of it. Two sites of a cell that give the same values, as where they lead to one form, count once. Each quantity is over the sites that have it in all the methods shown, and a method that lacks over a fifth of its sites isn't shown. Sites are grouped by the metals about the vacant site, the hydroxyl's O or the hydride, and for a level about the O that was taken out.", "film's_making": "The film is modelled by 8 cubic, periodic and stoichiometric cells of 180 atoms, with no surface and no hydrogen of their own. A learned potential cooled each from a melt, at 10 K/ps from 1,900 to 700 K, at no pressure. r²SCAN relaxed the cells to zero pressure, though a cube keeps a shear stress of about 1 GPa, and aged them: it put a vacancy (neutral, and +2) or a proton at each O, or a hydride beside each metal atom, relaxed, undid that and relaxed again, and kept any form that was over 0.04 eV lower with no O–O or metal–metal bond. A wider search can still find lower ones. A sputtered or ALD film isn't made so, and its structure may differ.", "known_errors": {"levels": "At 34 sites r²SCAN's search was repeated with twice the effort and another seed. Of their 60 forms, 49 kept their energy within 0.05 eV. Seven came out lower, by up to 0.4 eV (about 30% of r²SCAN's gap), and four higher, by up to 0.75. Forms in five compositions were relaxed again in cells eight times as large, in r²SCAN at the lower cutoff and with no new search. Some bare vacancies then gave their electrons to the band, and fell by 0.4 to 1.5 eV (30% of r²SCAN's gap or more), so the small cell can hold forms that a film wouldn't. They were all three neutral ones whose filled level lay within 0.3 eV of the conduction edge, three of 13 from there to 0.7, and seven of nine at +1 within 0.6, but none of 13 deeper forms. With electrons kept at the defect, 39 levels moved by 0.05 eV (root mean square; 4% of that gap), and 81 formation energies by 0.06, but 20 others, in which more than five atoms move over 0.5 Å, by 0.18 (15%). At the same structures, 16 r²SCAN levels differed in VASP by 0.04 eV, and 40 formation energies by 0.07 (root mean squares; 3 and 5% of the gap). From each method's conduction edge, 29 levels lay on average 0.57 eV higher in r²SCAN than in the RPA with G₀W₀'s edge, and 0.40 higher in HSE06 (19 and 14% of G₀W₀'s gap). DD-PBE0's and HISS's differed from the RPA's by 2 and 5% of it (root mean squares), though their gaps are 17% wider. Those tests were made before starts that rearrange the film were added at −1. With about twice the starts, that form's energy then stayed within 0.05 eV at 11 of 16 sites, fell at two, by up to 0.7 eV (about half of r²SCAN's gap), and rose at three, by up to 0.5. In cells eight times as large, 20 forms with two electrons trapped beside one H were relaxed again too. Five of the nine whose filled level lay over r²SCAN's conduction edge or within 0.3 eV of it gave them to the band, but none of 11 deeper ones. With their electrons kept, their levels moved by 0.05 eV (root mean square; 3% of r²SCAN's gap). ", "hops": "At 34 sites r²SCAN's search was repeated with twice the effort and another seed. Of their 50 lowest barriers, 37 stayed within 0.05 eV. The rest moved by a median of 24%, and three several-fold, mostly as the defect began in another form. At the full cutoff and with opposite finite differences, 12 hops' r²SCAN prefactors moved by 0.08 of a decade (root mean square; 20%), but the harmonic approximation itself wasn't tested. Converged again in cells eight times as large, in r²SCAN at the lower cutoff, 61 barriers moved by 0.10 eV (root mean square; 12% of their mean), and most where the defect rearranges the film widely. Nine more had saddles whose filled level lay over r²SCAN's conduction edge or within 0.3 eV of it, and at least four of those ionised. Even with their electrons kept at the defect, the nine fell by 25% on average (17% in HSE06 at those structures), and two by over 75%. At the same structures, 31 r²SCAN barriers differed in VASP by 0.05 eV (root mean square; 6%). Against the RPA at the same structures, 36 barriers of defects with H were on average 12% lower in r²SCAN, and 7 to 8% in HSE06 and DD-PBE0, while HISS's scattered by 12%. For 24 of bare vacancies, the root mean square difference was 5% in HSE06 and DD-PBE0, 10% in r²SCAN and 14% in HISS."}, "lab_check": {"levels": "We found no measured thermodynamic level or formation energy of this defect in an amorphous film, so those and their trends with composition are unchecked. In crystalline ZnO, r²SCAN makes H on an O site a shallow donor, as is observed. Five of hydrogen's harmonic wavenumbers in crystalline ZnO and In₂O₃ were 5.3% from measured ones in r²SCAN (root mean square, with the stretches' anharmonicity taken out), which just misses our bar of 5%. This defect's two were 8% low and 5% high. HSE06's gap of amorphous InGaZnO₄ is 21% under measured ones, and DD-PBE0's and HISS's are 8 to 9% over.", "hops": "We found no measured barrier or rate that is known to be this defect's, so these values are unchecked. Models of films' anneals and transistors' drift that were built on like calculations have missed their tests against measurements."}, "density_g/cm³": 5.5, "sites": "24 in 8 cells, each chosen at random, apart from its cell's others", "mean_gap_eV": {"r²SCAN": 2.0, "HSE06": 3.12, "DD-PBE0": 4.31, "HISS": 4.13, "HSE06, relaxed": 3.16}, "sites_that_trap_no_further_electrons_in_r²SCAN,_which_alone_searched_them": 0, "other_sites_by_their_stable_charge_at_the_conduction_edge,_before_any_hop": {"r²SCAN": {"+1": 23, "−1": 1}, "HSE06": {"+1": 22, "−1": 2}, "DD-PBE0": {"−1": 18, "+1": 6}, "HISS": {"+1": 14, "−1": 10}, "HSE06, relaxed": {"+1": 20, "−1": 2}}, "the level (+1/−1) from the conduction edge, in eV": {"sites": 22, "mean": {"r²SCAN": 0.53, "HSE06": 0.3, "DD-PBE0": -0.18, "HISS": -0.02, "HSE06, relaxed": 0.27}, "standard_deviation": {"r²SCAN": 0.2, "HSE06": 0.21, "DD-PBE0": 0.22, "HISS": 0.25, "HSE06, relaxed": 0.21}, "least": {"r²SCAN": -0.11, "HSE06": -0.34, "DD-PBE0": -0.82, "HISS": -0.7, "HSE06, relaxed": -0.37}, "most": {"r²SCAN": 0.82, "HSE06": 0.56, "DD-PBE0": 0.08, "HISS": 0.3, "HSE06, relaxed": 0.53}, "HSE06's_mean_by_the_metals": {"Ga3": "0.29 at 11 sites", "InGa2": "0.26 at 9 sites"}, "note": "At 1 of the film's sites the form at charge −1 lies over 1 eV above another trap that its search found, and such sites raise the mean."}, "the level (+1/−1) from the conduction edge once each charge has made the most downhill of its lowest few hops, if any, in eV": {"sites": 22, "mean": {"r²SCAN": 0.62, "HSE06": 0.4, "DD-PBE0": -0.08, "HISS": 0.06, "HSE06, relaxed": 0.38}, "standard_deviation": {"r²SCAN": 0.25, "HSE06": 0.26, "DD-PBE0": 0.27, "HISS": 0.3, "HSE06, relaxed": 0.27}, "least": {"r²SCAN": -0.11, "HSE06": -0.34, "DD-PBE0": -0.82, "HISS": -0.7, "HSE06, relaxed": -0.37}, "most": {"r²SCAN": 1.09, "HSE06": 0.9, "DD-PBE0": 0.43, "HISS": 0.57, "HSE06, relaxed": 0.88}, "HSE06's_mean_by_the_metals": {"Ga3": "0.37 at 11 sites", "InGa2": "0.41 at 9 sites"}, "note": "At 1 of the film's sites the form at charge −1 lies over 1 eV above another trap that its search found, and such sites raise the mean."}, "the formation energy at charge +1, in eV": {"sites": 22, "mean": {"r²SCAN": 3.72, "HSE06": 3.8, "DD-PBE0": 4.34, "HISS": 4.42, "HSE06, relaxed": 3.83}, "standard_deviation": {"r²SCAN": 0.34, "HSE06": 0.35, "DD-PBE0": 0.36, "HISS": 0.39, "HSE06, relaxed": 0.35}, "least": {"r²SCAN": 3.07, "HSE06": 3.15, "DD-PBE0": 3.65, "HISS": 3.71, "HSE06, relaxed": 3.18}, "most": {"r²SCAN": 4.34, "HSE06": 4.44, "DD-PBE0": 4.98, "HISS": 5.1, "HSE06, relaxed": 4.49}, "HSE06's_mean_by_the_metals": {"Ga3": "3.75 at 11 sites", "InGa2": "3.92 at 9 sites"}}, "the formation energy at charge −1, in eV": {"sites": 24, "mean": {"r²SCAN": 4.8, "HSE06": 4.43, "DD-PBE0": 4.01, "HISS": 4.41, "HSE06, relaxed": 4.39}, "standard_deviation": {"r²SCAN": 0.33, "HSE06": 0.32, "DD-PBE0": 0.33, "HISS": 0.37, "HSE06, relaxed": 0.32}, "least": {"r²SCAN": 3.89, "HSE06": 3.48, "DD-PBE0": 3.01, "HISS": 3.29, "HSE06, relaxed": 3.45}, "most": {"r²SCAN": 5.34, "HSE06": 4.99, "DD-PBE0": 4.58, "HISS": 5.01, "HSE06, relaxed": 4.95}, "HSE06's_mean_by_the_metals": {"Ga3": "4.36 at 12 sites", "InGa2": "4.43 at 9 sites"}, "note": "At 1 of the film's sites the form at charge −1 lies over 1 eV above another trap that its search found, and such sites raise the mean."}, "the trapped electrons' Kohn–Sham level, where it's the highest filled one, at charge −1, from the conduction edge, in eV": {"sites": 24, "mean": {"r²SCAN": -0.9, "HSE06": -1.6, "DD-PBE0": -2.65, "HISS": -2.22, "HSE06, relaxed": -1.64}, "standard_deviation": {"r²SCAN": 0.35, "HSE06": 0.4, "DD-PBE0": 0.43, "HISS": 0.47, "HSE06, relaxed": 0.38}, "least": {"r²SCAN": -1.58, "HSE06": -2.36, "DD-PBE0": -3.45, "HISS": -3.08, "HSE06, relaxed": -2.38}, "most": {"r²SCAN": -0.36, "HSE06": -0.99, "DD-PBE0": -1.99, "HISS": -1.46, "HSE06, relaxed": -1.0}, "HSE06's_mean_by_the_metals": {"Ga3": "-1.68 at 12 sites", "InGa2": "-1.55 at 9 sites"}, "note": "It leaves out any site whose level is buried in the valence band in one of these methods, and so may be too shallow."}, "the energy of filling the same site's vacancy from H₂, from charge 0 to +1, for each H and with electrons at the conduction edge, in eV": {"sites": 21, "mean": {"r²SCAN": -0.3, "HSE06": -0.02, "DD-PBE0": 0.43, "HISS": 0.22, "HSE06, relaxed": 0.01}, "standard_deviation": {"r²SCAN": 0.35, "HSE06": 0.37, "DD-PBE0": 0.39, "HISS": 0.43, "HSE06, relaxed": 0.37}, "least": {"r²SCAN": -0.91, "HSE06": -0.65, "DD-PBE0": -0.23, "HISS": -0.55, "HSE06, relaxed": -0.61}, "most": {"r²SCAN": 0.2, "HSE06": 0.52, "DD-PBE0": 0.98, "HISS": 0.87, "HSE06, relaxed": 0.54}, "HSE06's_mean_by_the_metals": {"Ga3": "-0.02 at 10 sites", "InGa2": "0.07 at 9 sites"}}, "the energy of filling the same site's vacancy from H₂, from charge +2 to +1, for each H and with electrons at the conduction edge, in eV": {"sites": 19, "mean": {"r²SCAN": -0.67, "HSE06": -0.86, "DD-PBE0": -1.4, "HISS": -1.36, "HSE06, relaxed": -0.9}, "standard_deviation": {"r²SCAN": 0.69, "HSE06": 0.71, "DD-PBE0": 0.72, "HISS": 0.76, "HSE06, relaxed": 0.71}, "least": {"r²SCAN": -1.73, "HSE06": -1.9, "DD-PBE0": -2.41, "HISS": -2.36, "HSE06, relaxed": -1.94}, "most": {"r²SCAN": 0.75, "HSE06": 0.53, "DD-PBE0": 0.0, "HISS": 0.02, "HSE06, relaxed": 0.51}, "HSE06's_mean_by_the_metals": {"Ga3": "-0.61 at 10 sites", "InGa2": "-1.39 at 7 sites"}}, "the barrier of the lowest hop found at charge +1 (H moves among the metals), in eV": {"sites": 18, "mean": {"r²SCAN": 1.44, "HSE06": 1.48, "DD-PBE0": 1.52, "HISS": 1.63, "HSE06, relaxed": 1.48}, "standard_deviation": {"r²SCAN": 0.6, "HSE06": 0.59, "DD-PBE0": 0.6, "HISS": 0.62, "HSE06, relaxed": 0.59}, "least": {"r²SCAN": 0.6, "HSE06": 0.58, "DD-PBE0": 0.59, "HISS": 0.64, "HSE06, relaxed": 0.57}, "most": {"r²SCAN": 2.44, "HSE06": 2.48, "DD-PBE0": 2.55, "HISS": 2.75, "HSE06, relaxed": 2.48}, "HSE06's_mean_by_the_metals": {"Ga3": "1.33 at 10 sites", "InGa2": "1.74 at 6 sites"}}, "log10 of the rate per second of the lowest hop found at charge +1 (H moves among the metals), at 100 °C": {"sites": 18, "mean": {"r²SCAN": -6.2, "HSE06": -6.7, "DD-PBE0": -7.2, "HISS": -8.6, "HSE06, relaxed": -6.7}, "standard_deviation": {"r²SCAN": 8.1, "HSE06": 8.0, "DD-PBE0": 8.0, "HISS": 8.3, "HSE06, relaxed": 7.9}}, "log10 of the rate per second of the lowest hop found at charge +1 (H moves among the metals), at 250 °C": {"sites": 18, "mean": {"r²SCAN": -0.7, "HSE06": -1.0, "DD-PBE0": -1.4, "HISS": -2.4, "HSE06, relaxed": -1.0}, "standard_deviation": {"r²SCAN": 5.7, "HSE06": 5.7, "DD-PBE0": 5.7, "HISS": 5.9, "HSE06, relaxed": 5.6}}, "log10 of the rate per second of the lowest hop found at charge +1 (H moves among the metals), at 400 °C": {"sites": 18, "mean": {"r²SCAN": 2.4, "HSE06": 2.1, "DD-PBE0": 1.8, "HISS": 1.0, "HSE06, relaxed": 2.1}, "standard_deviation": {"r²SCAN": 4.4, "HSE06": 4.4, "DD-PBE0": 4.4, "HISS": 4.6, "HSE06, relaxed": 4.4}}, "the barrier of the lowest hop found at charge +1 (from H on metal to a hydroxyl), in eV": {"sites": 20, "mean": {"r²SCAN": 1.28, "HSE06": 1.35, "DD-PBE0": 1.42, "HISS": 1.6, "HSE06, relaxed": 1.35}, "standard_deviation": {"r²SCAN": 0.24, "HSE06": 0.24, "DD-PBE0": 0.25, "HISS": 0.28, "HSE06, relaxed": 0.24}, "least": {"r²SCAN": 0.87, "HSE06": 0.91, "DD-PBE0": 0.98, "HISS": 1.13, "HSE06, relaxed": 0.92}, "most": {"r²SCAN": 1.96, "HSE06": 1.96, "DD-PBE0": 2.02, "HISS": 2.17, "HSE06, relaxed": 1.96}, "HSE06's_mean_by_the_metals": {"Ga3": "1.32 at 9 sites", "InGa2": "1.36 at 9 sites"}}, "log10 of the rate per second of the lowest hop found at charge +1 (from H on metal to a hydroxyl), at 100 °C": {"sites": 19, "mean": {"r²SCAN": -2.7, "HSE06": -3.6, "DD-PBE0": -4.6, "HISS": -7.0, "HSE06, relaxed": -3.6}, "standard_deviation": {"r²SCAN": 3.1, "HSE06": 3.1, "DD-PBE0": 3.2, "HISS": 3.5, "HSE06, relaxed": 3.1}}, "log10 of the rate per second of the lowest hop found at charge +1 (from H on metal to a hydroxyl), at 250 °C": {"sites": 19, "mean": {"r²SCAN": 1.8, "HSE06": 1.2, "DD-PBE0": 0.5, "HISS": -1.2, "HSE06, relaxed": 1.2}, "standard_deviation": {"r²SCAN": 2.1, "HSE06": 2.2, "DD-PBE0": 2.2, "HISS": 2.4, "HSE06, relaxed": 2.1}}, "log10 of the rate per second of the lowest hop found at charge +1 (from H on metal to a hydroxyl), at 400 °C": {"sites": 19, "mean": {"r²SCAN": 4.4, "HSE06": 3.9, "DD-PBE0": 3.3, "HISS": 2.0, "HSE06, relaxed": 3.9}, "standard_deviation": {"r²SCAN": 1.6, "HSE06": 1.6, "DD-PBE0": 1.6, "HISS": 1.8, "HSE06, relaxed": 1.6}}}